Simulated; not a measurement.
{"formula": "CaNiAs2", "space_group": "I4/mmm", "property": "electric field gradients and quadrupole couplings", "method": {"name": "r²SCAN", "program": "our DFT code", "known_error": "In our tests on 74 crystals, 83 quadrupole couplings of various elements lay typically 10% from the measured ones, and within 25% four times in five, though small ones can be far off."}, "notes": ["The gradients are for atoms at rest. Vzz is the tensor's principal value of largest size. A coupling is the size of eQVzz/h, for the isotope's tabulated quadrupole moment Q (Stone, IAEA, INDC(NDS)-0833, 2021). A site's number counts its element's sites in the structure's order.", "The gradient at Ni is less sure than the known error says. In our repeats of gradients over 0.3 × 10²¹ V/m² that passed our other checks, our DFT code's and VASP's sizes differed by over a quarter at 17 of 48 sites of Ni and 12 of 44 of Ir, against 4% of all others."], "caution": "Some of these results are doubtful; see the notes after them.", "values": {"sites": {"Ca": {"Vzz_1e21_V_per_m2": -0.46, "asymmetry": 0.0, "isotope": "43Ca", "quadrupole_coupling_size_MHz": 0.453, "highest_NQR_line_MHz": 0.097}, "Ni": {"Vzz_1e21_V_per_m2": 1.84, "asymmetry": 0.0, "isotope": "61Ni", "quadrupole_coupling_size_MHz": 7.19, "highest_NQR_line_MHz": 3.6}, "As1": {"Vzz_1e21_V_per_m2": -33.0, "asymmetry": 0.26, "Vzz_axis": "along c", "isotope": "75As", "quadrupole_coupling_size_MHz": 248, "highest_NQR_line_MHz": 125}, "As2": {"Vzz_1e21_V_per_m2": 2.15, "asymmetry": 0.0, "Vzz_axis": "along c", "isotope": "75As", "quadrupole_coupling_size_MHz": 16.2, "highest_NQR_line_MHz": 8.1}}}, "structure": {"cell": {"a": 3.958, "c": 19.578}, "sites": [["Ca", "4e", 0, 0, 0.118], ["Ni", "4d", 0, 0.5, 0.25], ["As", "4c", 0, 0.5, 0], ["As", "4e", 0, 0, 0.313]], "relaxed_in": "r²SCAN", "starting_structure": "a calculated one from the Alexandria database"}, "ground_state": {"method": "r²SCAN", "program": "our DFT code", "energy_above_hull_meV_per_atom": 49, "magnetic_order": "none"}, "notes_on_the_results": {"notes": ["By Löwdin's projections, As1's p orbital along the axis of Vzz holds 1.52 electrons, and the two across it 1.00 each on average; As2's p orbital along the axis of Vzz holds 1.28 electrons, and the two across it 1.33 each on average. These counts move charge from anions to cations, so they compare only between sites with like neighbours, and to about 0.03 electron. In our tests such counts followed large changes of a gradient, but not always those of about 10%.", "At Ca and Ni, a coarser mesh of k-points may change the gradient by up to a quarter, or by 0.04 × 10²¹ V/m² where it is small.", "The remaining notes are on the crystal's structure and ground state.", "Another structure of this formula, one from Alexandria in space group Cmcm, lies 11 meV per atom below the crystal."]}, "run_times": {"this_property": ["Our DFT code, r²SCAN single point with electric field gradients (8 atoms, 2,700 k-points): 16 s on 16 vCPUs (AMD EPYC).", "Our DFT code, r²SCAN single point with electric field gradients (8 atoms, 1,600 k-points): 37 s on 4 vCPUs (Intel Xeon).", "Our DFT code, r²SCAN single point (8 atoms, 675 k-points): 23 s on 4 vCPUs (Intel Xeon).", "Together these used 8.3 vCPU-minutes."]}}